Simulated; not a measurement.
{"formula": "AgBO2", "space_group": "C2/m", "property": "electronic permittivity and Born charges", "method": {"name": "HSE06 perturbation theory, with the ions held, on the structure from r²SCAN", "program": "dft", "known_error": "In our tests of HSE06 on 19 crystals without moments, the electronic permittivity was typically 2% from the measured one, and at worst 35% too low."}, "notes": ["The indices and the reflectance, at normal incidence, hold well below the gap and above the vibrations, and the polarisability is by Clausius and Mossotti's relation. A single permittivity is a mean over directions, and the single index and the reflectance follow from the mean electronic permittivity. The principal indices are listed lowest first, and the birefringence is their spread.", "Tensors have x along a and y in the plane of a and b, and a Born tensor is that of the atom at its site's listed position, with a row for each direction of the field. An element's sites are numbered in the structure's order.", "The structure's stability wasn't tested in HSE06.", "The remaining notes are on the crystal's structure and ground state.", "r²SCAN puts Cu's and Ag's filled d levels too high, so such a compound's gap is typically 0.8 to 1.5 eV too narrow, and can close."], "caution": "The crystal's structure or ground state is in some doubt; see the notes after the results.", "values": {"electronic_permittivity": 3.25, "refractive_index": 1.8, "principal_refractive_indices": [1.756, 1.821, 1.834], "birefringence": 0.077, "reflectance_below_the_gap": 0.082, "electronic_polarisability_Å3_per_formula_unit": 5.02, "electronic_permittivity_tensor": [[3.2, 0, 0.14], [0, 3.31, 0], [0.14, 0, 3.24]], "born_charges_e": [{"site": "Ag", "mean": 1.21, "tensor": [[1.41, 0, 0.31], [0, 0.76, 0], [0.24, 0, 1.46]]}, {"site": "B", "mean": 2.19, "tensor": [[1.64, 0, 0.07], [0, 3.14, 0], [0.21, 0, 1.79]]}, {"site": "O1", "mean": -1.73, "tensor": [[-1.26, 0, -0.16], [0, -1.9, 0], [0.12, 0, -2.04]]}, {"site": "O2", "mean": -1.67, "tensor": [[-1.78, 0, -0.22], [0, -2.01, 0], [-0.57, 0, -1.21]]}]}, "structure": {"cell": {"a": 10.089, "b": 4.033, "c": 5.128, "beta": 109.94}, "sites": [["Ag", "4i", 0.1898, 0, 0.6272], ["B", "4g", 0, 0.2514, 0], ["O", "4i", 0.0215, 0, 0.2206], ["O", "4i", 0.3886, 0, 0.968]], "relaxed_in": "r²SCAN", "starting_structure": "a calculated one from the Alexandria database"}, "ground_state": {"method": "r²SCAN", "program": "dft", "energy_above_hull_meV_per_atom": 76, "magnetic_order": "none"}, "notes_on_the_results": {"notes": ["The remaining notes are on the crystal's structure and ground state.", "Another structure of this formula, one from the Materials Project in space group Pbcn, lies 76 meV per atom below the crystal."]}, "run_times": {"this_property": ["HSE06 single point (8 atoms, 48 k-points): 10 s on 16 vCPUs (Intel Xeon).", "HSE06 DFPT permittivity and Born charges with their ground state (8 atoms, 48 k-points, further k-points of its own for the field's response): 43 s on 16 vCPUs (Intel Xeon).", "Together these used 14 vCPU-minutes."]}}